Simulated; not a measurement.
{"material": "amorphous Ti₀.₉Sc₀.₁O₁.₉₅ on GaAs", "family": "amorphous insulators on silicon, germanium and other cubic channels", "design": {"channel": "GaAs", "host": "Ti", "guest": "Sc", "share": 0.1, "nitrogen": 0}, "what": "one periodic stack of amorphous Ti₀.₉Sc₀.₁O₁.₉₅ and GaAs(001), with two interfaces", "formula": "Ga48Sc4Ti40As40O98", "method": "A stack is periodic, with two abrupt interfaces on GaAs(001), and has no native oxide, interlayer, hydrogen or fixed charge. Both of the channel's faces end in Ga. The insulator has just enough extra anions to take the electrons of the faces' cut bonds. The insulator was melted and quenched between the faces by the learned potential PET-MAD, with every mass set to 25 u, under restraints that keep the channel whole, its back bonds free of anions, the anions apart and the film unpolarised. Then r²SCAN relaxed it for up to about eight steps at one k-point, with the channel's inner planes held, and lined up the two sides by the potentials at their atoms. The insulator's edges are medians over 6 cells of the glass alone, which PET-MAD quenched and r²SCAN relaxed. They are from PBE0 with 1/ε∞ of exact exchange, in one snapshot of PET-MAD's zero-point and 300 K vibrations. The channel's edges are HSE06's at r²SCAN's lattice, with the valence edge raised as spin–orbit coupling raises r²SCAN's. The code is our DFT code, but for the channel's lattice and spin–orbit shift and the glass's ε∞, which are VASP's.", "check_against_measurements": {"summary": "This method failed its check, against internal photoemission from one group on 12 channels and photoemission from seven groups on silicon. Between channels, a change in the insulator's conduction edge over the channel's valence edge was 0.68 eV off (root mean square), where 0.5 was allowed and predicting no change gives 0.70. A change of insulator was 0.69 eV off for electrons, against 0.64, and 0.87 for holes, against 0.92. Without silica, both were about twice as far off as predicting no change. Against internal photoemission, the conduction edges of insulators other than silica lay 0.5 eV too low on silicon, on average, and 0.5 eV too high on germanium. Barriers for holes were 0.7 eV too high on average, and Al₂O₃'s and HfO₂'s on silicon 0.9 to 2.3 eV too high. Nine of the alloy channels weren't compared, SiGe among them. The channel's gap, which the barrier for electrons subtracts, is unchecked, as are the density, the permittivity and the bonds.", "properties": {}}, "caveats": ["The potential feels no long-range field, and it sets where the ions near the interface end up, and so the interface's dipole. Melting eight pairs again in r²SCAN moved their mean barriers by up to 0.7 eV, and the standard errors leave that out.", "A stack has a gap if r²SCAN gives it over 0.3 eV at its one k-point. The others are averaged in, and the mean is unsound if they are the majority.", "By our own rule, a cell is partly crystallised if its cations' strongest Bragg peak is over half a perfect crystal's. Glassy ones have 0.15 to 0.4 of it, and some lie between.", "The hybrid's gaps of these glasses can miss those of real films by about 2 eV either way. Silica's is 9.9 eV against a measured 8.9 (Afanas'ev and Stesmans, 2000)."], "this_stack": {"electron_barrier_ev": 0.469, "hole_barrier_ev": 3.063, "r2scan_gap_at_one_k_point_ev": 1.152}, "mean_of_all_stacks": {"electron_barrier_ev": 0.654, "hole_barrier_ev": 2.881, "percent_with_a_gap": 100.0}, "partly_crystallised": false, "strongest_bragg_peak_of_the_cations": 0.232, "mean_atom_of_the_channel_faces": {"bonds_to_insulator_anions": 2.125, "bonds_to_insulator_cations": 0.125, "bonds_along_the_face": 0.0, "share_with_under_four_bonds": 0.0}, "largest_force_left_ev_angstrom": 0.077, "quench_ps": 13.8, "structure_from_learned_potential": {"lattice_angstrom": [[11.336, 0.0, 0.0], [0.0, 11.336, 0.0], [0.0, 0.0, 30.911]], "sites_fractional": [["Ga", 0.0195, 0.0018, 0.4708], ["Ga", 0.211, 0.2261, 0.4592], ["Ga", 0.9572, 0.4636, 0.4584], ["Ga", 0.2546, 0.7611, 0.4584], ["Ga", 0.5386, 0.031, 0.451], ["Ga", 0.7542, 0.2577, 0.4482], ["Ga", 0.4958, 0.4538, 0.4542], ["Ga", 0.7792, 0.7479, 0.4568], ["As", 0.1123, 0.3696, 0.4134], ["As", 0.3738, 0.1303, 0.4133], ["As", 0.1215, 0.8772, 0.4142], ["As", 0.3762, 0.6159, 0.4173], ["As", 0.6237, 0.3679, 0.4023], ["As", 0.8872, 0.1163, 0.4165], ["As", 0.6314, 0.8666, 0.4148], ["As", 0.8798, 0.6168, 0.4094], ["Ga", 0.9956, 0.2446, 0.3665], ["Ga", 0.2493, 0.9989, 0.3683], ["Ga", 0.0026, 0.7521, 0.3669], ["Ga", 0.2472, 0.5001, 0.369], ["Ga", 0.4928, 0.2441, 0.3633], ["Ga", 0.7555, 0.9983, 0.3688], ["Ga", 0.4971, 0.7442, 0.3687], ["Ga", 0.7495, 0.503, 0.3641], ["As", 0.125, 0.125, 0.3209], ["As", 0.375, 0.375, 0.3209], ["As", 0.125, 0.625, 0.3209], ["As", 0.375, 0.875, 0.3209], ["As", 0.625, 0.125, 0.3209], ["As", 0.875, 0.375, 0.3209], ["As", 0.625, 0.625, 0.3209], ["As", 0.875, 0.875, 0.3209], ["Ga", 0.0, 0.0, 0.2751], ["Ga", 0.25, 0.25, 0.2751], ["Ga", 0.0, 0.5, 0.2751], ["Ga", 0.25, 0.75, 0.2751], ["Ga", 0.5, 0.0, 0.2751], ["Ga", 0.75, 0.25, 0.2751], ["Ga", 0.5, 0.5, 0.2751], ["Ga", 0.75, 0.75, 0.2751], ["As", 0.125, 0.375, 0.2292], ["As", 0.375, 0.125, 0.2292], ["As", 0.125, 0.875, 0.2292], ["As", 0.375, 0.625, 0.2292], ["As", 0.625, 0.375, 0.2292], ["As", 0.875, 0.125, 0.2292], ["As", 0.625, 0.875, 0.2292], ["As", 0.875, 0.625, 0.2292], ["Ga", 0.0, 0.25, 0.1834], ["Ga", 0.25, 0.0, 0.1834], ["Ga", 0.0, 0.75, 0.1834], ["Ga", 0.25, 0.5, 0.1834], ["Ga", 0.5, 0.25, 0.1834], ["Ga", 0.75, 0.0, 0.1834], ["Ga", 0.5, 0.75, 0.1834], ["Ga", 0.75, 0.5, 0.1834], ["As", 0.125, 0.125, 0.1375], ["As", 0.375, 0.375, 0.1375], ["As", 0.125, 0.625, 0.1375], ["As", 0.375, 0.875, 0.1375], ["As", 0.625, 0.125, 0.1375], ["As", 0.875, 0.375, 0.1375], ["As", 0.625, 0.625, 0.1375], ["As", 0.875, 0.875, 0.1375], ["Ga", 0.0001, 0.9996, 0.0895], ["Ga", 0.2514, 0.2487, 0.095], ["Ga", 0.995, 0.5083, 0.0918], ["Ga", 0.2427, 0.7549, 0.0888], ["Ga", 0.5002, 0.0018, 0.0905], ["Ga", 0.752, 0.2465, 0.0906], ["Ga", 0.5048, 0.5031, 0.0897], ["Ga", 0.7475, 0.7489, 0.0901], ["As", 0.1323, 0.3803, 0.0545], ["As", 0.3679, 0.1288, 0.0464], ["As", 0.1091, 0.873, 0.038], ["As", 0.3758, 0.6314, 0.0449], ["As", 0.6362, 0.3755, 0.0435], ["As", 0.8771, 0.1248, 0.0431], ["As", 0.6273, 0.8811, 0.0435], ["As", 0.8592, 0.6148, 0.0433], ["Ga", 0.0089, 0.2659, 0.0075], ["Ga", 0.2439, 0.0077, 0.9985], ["Ga", 0.9428, 0.7607, 0.9946], ["Ga", 0.2635, 0.4843, 0.0057], ["Ga", 0.4777, 0.2776, 0.0069], ["Ga", 0.7702, 0.9841, 0.9949], ["Ga", 0.4733, 0.7829, 0.0016], ["Ga", 0.756, 0.4716, 0.9846], ["Ti", 0.0602, 0.883, 0.699], ["Ti", 0.9459, 0.0895, 0.7542], ["O", 0.8682, 0.5735, 0.8594], ["O", 0.9653, 0.9251, 0.7499], ["Ti", 0.0184, 0.5043, 0.9481], ["Ti", 0.0365, 0.9799, 0.5864], ["O", 0.4977, 0.8808, 0.6929], ["O", 0.0106, 0.3781, 0.6548], ["O", 0.1813, 0.9728, 0.5637], ["Ti", 0.134, 0.4611, 0.6236], ["O", 0.6589, 0.3671, 0.7569], ["O", 0.3723, 0.0805, 0.654], ["O", 0.403, 0.951, 0.5773], ["O", 0.9388, 0.78, 0.6874], ["O", 0.4159, 0.6346, 0.726], ["O", 0.1663, 0.0864, 0.485], ["Ti", 0.0107, 0.1633, 0.8402], ["Ti", 0.9599, 0.4845, 0.6997], ["O", 0.0721, 0.6127, 0.6399], ["O", 0.1856, 0.251, 0.6805], ["O", 0.2077, 0.3359, 0.5051], ["O", 0.917, 0.0364, 0.8194], ["O", 0.4989, 0.7415, 0.5264], ["Ti", 0.4174, 0.3644, 0.918], ["Ti", 0.141, 0.6651, 0.7584], ["O", 0.3108, 0.8828, 0.4926], ["Ti", 0.5661, 0.3433, 0.8194], ["Ti", 0.8469, 0.7013, 0.8927], ["O", 0.4176, 0.2337, 0.7236], ["O", 0.3546, 0.788, 0.6448], ["O", 0.4639, 0.5176, 0.9066], ["O", 0.7187, 0.3912, 0.8332], ["O", 0.7641, 0.7778, 0.7615], ["Ti", 0.7793, 0.7652, 0.7035], ["Ti", 0.519, 0.1981, 0.5196], ["O", 0.9159, 0.8119, 0.8604], ["O", 0.133, 0.8939, 0.8137], ["O", 0.484, 0.7703, 0.9394], ["O", 0.7006, 0.921, 0.8398], ["O", 0.1796, 0.1148, 0.8519], ["O", 0.4703, 0.4637, 0.8001], ["Ti", 0.5358, 0.5882, 0.5415], ["Ti", 0.0415, 0.1833, 0.6675], ["O", 0.6296, 0.1664, 0.4741], ["Ti", 0.6076, 0.1412, 0.9162], ["O", 0.0102, 0.7104, 0.7857], ["O", 0.9624, 0.5429, 0.5113], ["O", 0.3782, 0.3904, 0.9806], ["O", 0.0938, 0.8559, 0.6344], ["Sc", 0.5795, 0.325, 0.703], ["O", 0.882, 0.9057, 0.5984], ["O", 0.8297, 0.3774, 0.4751], ["Ti", 0.4218, 0.6122, 0.785], ["Ti", 0.982, 0.8574, 0.809], ["O", 0.0906, 0.5413, 0.7267], ["O", 0.3528, 0.0181, 0.7864], ["O", 0.7792, 0.7006, 0.5154], ["Ti", 0.7133, 0.8945, 0.6158], ["O", 0.1669, 0.531, 0.9619], ["O", 0.7089, 0.1495, 0.8684], ["O", 0.7008, 0.9103, 0.5517], ["O", 0.1672, 0.6538, 0.4892], ["Ti", 0.3402, 0.2287, 0.6723], ["O", 0.6967, 0.0809, 0.9561], ["O", 0.6269, 0.1578, 0.7035], ["O", 0.2653, 0.634, 0.7944], ["O", 0.519, 0.7309, 0.8027], ["O", 0.0549, 0.174, 0.7767], ["Ti", 0.2575, 0.9849, 0.83], ["Ti", 0.8578, 0.8481, 0.5335], ["O", 0.4995, 0.0254, 0.9073], ["O", 0.8504, 0.8671, 0.9672], ["O", 0.5624, 0.8223, 0.6067], ["O", 0.6101, 0.0211, 0.6319], ["Ti", 0.7184, 0.2984, 0.6006], ["O", 0.4119, 0.4849, 0.5608], ["O", 0.4484, 0.3346, 0.4953], ["Ti", 0.805, 0.3291, 0.7822], ["O", 0.782, 0.1659, 0.6224], ["O", 0.8753, 0.5754, 0.595], ["O", 0.449, 0.3523, 0.656], ["O", 0.7704, 0.4265, 0.9253], ["O", 0.122, 0.1937, 0.9739], ["O", 0.7622, 0.9284, 0.6796], ["O", 0.3629, 0.8962, 0.9849], ["Ti", 0.643, 0.8353, 0.7961], ["O", 0.0385, 0.1221, 0.6138], ["O", 0.5233, 0.2541, 0.9492], ["O", 0.4959, 0.0204, 0.5098], ["Ti", 0.8217, 0.5281, 0.5459], ["Ti", 0.1715, 0.1741, 0.9183], ["Sc", 0.4852, 0.0862, 0.7545], ["Ti", 0.2109, 0.7239, 0.6307], ["O", 0.2568, 0.0351, 0.9374], ["O", 0.8768, 0.8746, 0.4745], ["O", 0.6616, 0.5532, 0.574], ["O", 0.008, 0.4269, 0.8991], ["O", 0.2742, 0.2966, 0.907], ["O", 0.0832, 0.0461, 0.6961], ["O", 0.2726, 0.5535, 0.6442], ["O", 0.5062, 0.3007, 0.8713], ["Ti", 0.8536, 0.4197, 0.8759], ["Ti", 0.2995, 0.0055, 0.5283], ["O", 0.9335, 0.4052, 0.9858], ["O", 0.7966, 0.1657, 0.7736], ["O", 0.2705, 0.3498, 0.6049], ["O", 0.6834, 0.3891, 0.6494], ["O", 0.9889, 0.7559, 0.5543], ["Ti", 0.3993, 0.4778, 0.6229], ["Ti", 0.5316, 0.8802, 0.5499], ["O", 0.5878, 0.5369, 0.4919], ["O", 0.0159, 0.1764, 0.898], ["O", 0.507, 0.5903, 0.6376], ["O", 0.9697, 0.9919, 0.53], ["Ti", 0.3146, 0.3379, 0.5446], ["Sc", 0.9409, 0.73, 0.6225], ["Ti", 0.4576, 0.9473, 0.6397], ["O", 0.1737, 0.7842, 0.7171], ["O", 0.8907, 0.1533, 0.6973], ["Ti", 0.7066, 0.075, 0.8179], ["O", 0.8996, 0.3923, 0.7419], ["O", 0.8117, 0.3697, 0.5631], ["O", 0.6372, 0.6829, 0.6942], ["O", 0.5699, 0.1797, 0.8008], ["Ti", 0.5688, 0.6347, 0.9237], ["O", 0.839, 0.584, 0.6871], ["O", 0.1216, 0.4875, 0.5682], ["Ti", 0.3903, 0.9211, 0.9231], ["Ti", 0.742, 0.092, 0.6737], ["O", 0.619, 0.9749, 0.769], ["O", 0.7614, 0.7435, 0.632], ["Ti", 0.4781, 0.7192, 0.6826], ["O", 0.686, 0.697, 0.8899], ["Sc", 0.6984, 0.5739, 0.6411], ["O", 0.3266, 0.8892, 0.8715], ["O", 0.214, 0.7072, 0.5751], ["O", 0.9179, 0.3022, 0.8319], ["Ti", 0.0948, 0.633, 0.5383], ["O", 0.9444, 0.6566, 0.9427], ["O", 0.3575, 0.1775, 0.5415], ["O", 0.5911, 0.2492, 0.5663], ["O", 0.6414, 0.5903, 0.9714]]}, "structure_after_r2scan": {"lattice_angstrom": [[11.336, 0.0, 0.0], [0.0, 11.336, 0.0], [0.0, 0.0, 30.911]], "sites_fractional": [["Ga", 0.0157, 0.0006, 0.4716], ["Ga", 0.2114, 0.2245, 0.4593], ["Ga", 0.9492, 0.4659, 0.4593], ["Ga", 0.2536, 0.7596, 0.4592], ["Ga", 0.5358, 0.0301, 0.4521], ["Ga", 0.7545, 0.259, 0.4517], ["Ga", 0.496, 0.4558, 0.4538], ["Ga", 0.7768, 0.7577, 0.4572], ["As", 0.1075, 0.3695, 0.415], ["As", 0.3736, 0.1309, 0.414], ["As", 0.1227, 0.8781, 0.4148], ["As", 0.3744, 0.6149, 0.4177], ["As", 0.6267, 0.367, 0.4037], ["As", 0.8872, 0.1194, 0.4179], ["As", 0.6294, 0.8695, 0.4148], ["As", 0.8764, 0.6206, 0.4107], ["Ga", 0.9951, 0.2451, 0.3665], ["Ga", 0.2495, 0.9991, 0.368], ["Ga", 0.0032, 0.7518, 0.3672], ["Ga", 0.2448, 0.4983, 0.3693], ["Ga", 0.4938, 0.2448, 0.3637], ["Ga", 0.7555, 0.0003, 0.3689], ["Ga", 0.4963, 0.7435, 0.3686], ["Ga", 0.75, 0.5038, 0.3643], ["As", 0.125, 0.125, 0.3209], ["As", 0.375, 0.375, 0.3209], ["As", 0.125, 0.625, 0.3209], ["As", 0.375, 0.875, 0.3209], ["As", 0.625, 0.125, 0.3209], ["As", 0.875, 0.375, 0.3209], ["As", 0.625, 0.625, 0.3209], ["As", 0.875, 0.875, 0.3209], ["Ga", 0.0, 0.0, 0.2751], ["Ga", 0.25, 0.25, 0.2751], ["Ga", 0.0, 0.5, 0.2751], ["Ga", 0.25, 0.75, 0.2751], ["Ga", 0.5, 0.0, 0.2751], ["Ga", 0.75, 0.25, 0.2751], ["Ga", 0.5, 0.5, 0.2751], ["Ga", 0.75, 0.75, 0.2751], ["As", 0.125, 0.375, 0.2292], ["As", 0.375, 0.125, 0.2292], ["As", 0.125, 0.875, 0.2292], ["As", 0.375, 0.625, 0.2292], ["As", 0.625, 0.375, 0.2292], ["As", 0.875, 0.125, 0.2292], ["As", 0.625, 0.875, 0.2292], ["As", 0.875, 0.625, 0.2292], ["Ga", 0.0, 0.25, 0.1834], ["Ga", 0.25, 0.0, 0.1834], ["Ga", 0.0, 0.75, 0.1834], ["Ga", 0.25, 0.5, 0.1834], ["Ga", 0.5, 0.25, 0.1834], ["Ga", 0.75, 0.0, 0.1834], ["Ga", 0.5, 0.75, 0.1834], ["Ga", 0.75, 0.5, 0.1834], ["As", 0.125, 0.125, 0.1375], ["As", 0.375, 0.375, 0.1375], ["As", 0.125, 0.625, 0.1375], ["As", 0.375, 0.875, 0.1375], ["As", 0.625, 0.125, 0.1375], ["As", 0.875, 0.375, 0.1375], ["As", 0.625, 0.625, 0.1375], ["As", 0.875, 0.875, 0.1375], ["Ga", 0.002, 0.9967, 0.0903], ["Ga", 0.2568, 0.2447, 0.0952], ["Ga", 0.9986, 0.5024, 0.0917], ["Ga", 0.2428, 0.755, 0.0892], ["Ga", 0.5018, 0.0005, 0.0905], ["Ga", 0.7538, 0.2464, 0.0912], ["Ga", 0.5045, 0.5026, 0.0902], ["Ga", 0.7469, 0.7484, 0.0893], ["As", 0.1384, 0.3765, 0.0549], ["As", 0.3719, 0.1262, 0.0457], ["As", 0.113, 0.8732, 0.0385], ["As", 0.3747, 0.6306, 0.0458], ["As", 0.6371, 0.3766, 0.0448], ["As", 0.8831, 0.1263, 0.0456], ["As", 0.6279, 0.8815, 0.0426], ["As", 0.8665, 0.6143, 0.0427], ["Ga", 0.0241, 0.2533, 0.0079], ["Ga", 0.2351, 0.0186, 0.9971], ["Ga", 0.9516, 0.7637, 0.9951], ["Ga", 0.2635, 0.4845, 0.0055], ["Ga", 0.4805, 0.2783, 0.0078], ["Ga", 0.7778, 0.9893, 0.9979], ["Ga", 0.4665, 0.7855, 0.0035], ["Ga", 0.7484, 0.4901, 0.9886], ["Ti", 0.0597, 0.8822, 0.7009], ["Ti", 0.9535, 0.0885, 0.7566], ["O", 0.8613, 0.5797, 0.8569], ["O", 0.9723, 0.9232, 0.754], ["Ti", 0.0177, 0.5013, 0.948], ["Ti", 0.0357, 0.9805, 0.5872], ["O", 0.5036, 0.8635, 0.6944], ["O", 0.0126, 0.3765, 0.6582], ["O", 0.1844, 0.9778, 0.5679], ["Ti", 0.1327, 0.4609, 0.6236], ["O", 0.6583, 0.3593, 0.7597], ["O", 0.3882, 0.0719, 0.6722], ["O", 0.4069, 0.9582, 0.5825], ["O", 0.9386, 0.7802, 0.6891], ["O", 0.4157, 0.6222, 0.7241], ["O", 0.1714, 0.0845, 0.4878], ["Ti", 0.0233, 0.1727, 0.8407], ["Ti", 0.9599, 0.4819, 0.7024], ["O", 0.0741, 0.6129, 0.6425], ["O", 0.1888, 0.2463, 0.679], ["O", 0.2093, 0.3369, 0.5049], ["O", 0.9482, 0.0389, 0.8227], ["O", 0.4983, 0.7412, 0.5314], ["Ti", 0.421, 0.3654, 0.9192], ["Ti", 0.1387, 0.666, 0.7612], ["O", 0.3046, 0.8774, 0.4969], ["Ti", 0.5617, 0.342, 0.8192], ["Ti", 0.85, 0.7017, 0.894], ["O", 0.4155, 0.2532, 0.7271], ["O", 0.3545, 0.7827, 0.6459], ["O", 0.4674, 0.5176, 0.9081], ["O", 0.7153, 0.3863, 0.8358], ["O", 0.757, 0.7768, 0.7595], ["Ti", 0.7777, 0.7559, 0.7026], ["Ti", 0.5221, 0.1964, 0.5207], ["O", 0.9193, 0.8183, 0.864], ["O", 0.1467, 0.8844, 0.8202], ["O", 0.4763, 0.7684, 0.941], ["O", 0.6976, 0.9211, 0.8354], ["O", 0.1893, 0.1186, 0.8528], ["O", 0.47, 0.4652, 0.8002], ["Ti", 0.542, 0.5873, 0.5414], ["Ti", 0.0392, 0.1845, 0.6696], ["O", 0.6317, 0.161, 0.4764], ["Ti", 0.6184, 0.1417, 0.9204], ["O", 0.0115, 0.7123, 0.7898], ["O", 0.954, 0.5485, 0.5122], ["O", 0.3816, 0.3911, 0.982], ["O", 0.0941, 0.8539, 0.6363], ["Sc", 0.5799, 0.3306, 0.7043], ["O", 0.881, 0.9057, 0.6001], ["O", 0.8257, 0.3785, 0.4824], ["Ti", 0.4198, 0.6106, 0.7836], ["Ti", 0.993, 0.8618, 0.8141], ["O", 0.0877, 0.5412, 0.7297], ["O", 0.3428, 0.019, 0.7812], ["O", 0.7706, 0.72, 0.5165], ["Ti", 0.7125, 0.8968, 0.6179], ["O", 0.1662, 0.5323, 0.9622], ["O", 0.6961, 0.1457, 0.8673], ["O", 0.6962, 0.9204, 0.5552], ["O", 0.1612, 0.6542, 0.4893], ["Ti", 0.3451, 0.2278, 0.6761], ["O", 0.72, 0.0976, 0.9588], ["O", 0.6233, 0.1623, 0.7055], ["O", 0.2656, 0.6334, 0.7956], ["O", 0.5156, 0.7289, 0.8018], ["O", 0.0564, 0.1867, 0.7765], ["Ti", 0.2672, 0.987, 0.8298], ["Ti", 0.8526, 0.8521, 0.5349], ["O", 0.5159, 0.0202, 0.9204], ["O", 0.8582, 0.8733, 0.9708], ["O", 0.5638, 0.822, 0.6097], ["O", 0.6076, 0.0188, 0.6368], ["Ti", 0.7216, 0.2885, 0.604], ["O", 0.4156, 0.4868, 0.5593], ["O", 0.4561, 0.3345, 0.4964], ["Ti", 0.8052, 0.3238, 0.7856], ["O", 0.7808, 0.1558, 0.6263], ["O", 0.8733, 0.5698, 0.5975], ["O", 0.4498, 0.3445, 0.6536], ["O", 0.7838, 0.4541, 0.9295], ["O", 0.1337, 0.1603, 0.9776], ["O", 0.7616, 0.9255, 0.6822], ["O", 0.3576, 0.8989, 0.9862], ["Ti", 0.6355, 0.8366, 0.7925], ["O", 0.0328, 0.1212, 0.6172], ["O", 0.5315, 0.2598, 0.9498], ["O", 0.4909, 0.0179, 0.5109], ["Ti", 0.8293, 0.4996, 0.5495], ["Ti", 0.1795, 0.1688, 0.9173], ["Sc", 0.472, 0.0849, 0.7471], ["Ti", 0.2094, 0.7221, 0.6309], ["O", 0.262, 0.0281, 0.9343], ["O", 0.8798, 0.8812, 0.4758], ["O", 0.6701, 0.5303, 0.5713], ["O", 0.0087, 0.4359, 0.8957], ["O", 0.2744, 0.2963, 0.9111], ["O", 0.0782, 0.0481, 0.7003], ["O", 0.2744, 0.5509, 0.6437], ["O", 0.4985, 0.3022, 0.8706], ["Ti", 0.8541, 0.4298, 0.8769], ["Ti", 0.2935, 0.0083, 0.5278], ["O", 0.9583, 0.387, 0.9826], ["O", 0.7963, 0.1561, 0.7788], ["O", 0.2686, 0.3568, 0.6014], ["O", 0.6873, 0.3851, 0.6511], ["O", 0.9861, 0.7587, 0.5557], ["Ti", 0.3981, 0.4728, 0.6209], ["Ti", 0.5287, 0.8836, 0.5528], ["O", 0.5858, 0.5466, 0.49], ["O", 0.0266, 0.1875, 0.8994], ["O", 0.5113, 0.584, 0.6335], ["O", 0.972, 0.9967, 0.5322], ["Ti", 0.3204, 0.338, 0.5425], ["Sc", 0.9412, 0.7284, 0.6236], ["Ti", 0.459, 0.9409, 0.6433], ["O", 0.1722, 0.7854, 0.7205], ["O", 0.8878, 0.1539, 0.7013], ["Ti", 0.6818, 0.0782, 0.8153], ["O", 0.8961, 0.3914, 0.7445], ["O", 0.8349, 0.3495, 0.5711], ["O", 0.638, 0.6654, 0.6932], ["O", 0.5528, 0.1775, 0.7991], ["Ti", 0.5666, 0.6384, 0.9262], ["O", 0.8415, 0.5829, 0.6875], ["O", 0.105, 0.4892, 0.5696], ["Ti", 0.3957, 0.921, 0.925], ["Ti", 0.741, 0.0888, 0.6785], ["O", 0.6029, 0.9756, 0.7666], ["O", 0.7623, 0.7429, 0.6332], ["Ti", 0.4804, 0.7065, 0.6808], ["O", 0.6898, 0.7038, 0.8964], ["Sc", 0.704, 0.5684, 0.6386], ["O", 0.3567, 0.9043, 0.8679], ["O", 0.2094, 0.704, 0.5755], ["O", 0.9158, 0.3048, 0.8339], ["Ti", 0.0878, 0.6353, 0.5381], ["O", 0.9458, 0.6595, 0.9435], ["O", 0.3606, 0.1779, 0.5423], ["O", 0.5972, 0.2469, 0.5675], ["O", 0.626, 0.5969, 0.9764]]}, "definitions": "The barrier for holes is the channel's valence edge less the insulator's, and that for electrons is the insulator's conduction edge less the channel's. By our own rule, the glass's valence edge passes over one filled level for every 20 anions, which in oxides usually puts it 0.2 to 0.7 eV under the highest, and with nitrogen can put it further. Its conduction edge passes over up to as many empty levels that are spread over fewer than ten atoms.", "run_times": ["r²SCAN and HSE06 on the channel's crystal in our DFT code (8 atoms): 46 s on 16 vCPUs (Intel Xeon).", "melt, quench and vibrations of the glass with PET-MAD, 6 runs (106 atoms): 1,578 to 1,669 s each on 4 vCPUs (AMD EPYC).", "r²SCAN relaxation of the glass in our DFT code, 6 runs (106 atoms): 140 to 824 s each on 16 vCPUs (AMD EPYC, Intel Xeon).", "levels of the glass in our DFT code, once with HSE06 and twice with dielectric-dependent PBE0, 6 runs (106 atoms): 296 to 1,146 s each on 16 vCPUs (AMD EPYC, Intel Xeon).", "melt and quench of the insulator on the channel with PET-MAD, 10 runs (230 atoms): 1,142 to 4,284 s each on 16 vCPUs (AMD EPYC).", "r²SCAN relaxation of the stack in our DFT code, 10 runs (230 atoms): 232 to 884 s each on 16 vCPUs (AMD EPYC, Intel Xeon)."]}